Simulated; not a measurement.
{"film": "amorphous Sc₂O₃", "guest": "Ti", "charge": "+4", "method": "Plane-wave PAW DFT in our DFT code, at Γ, in fixed periodic cells with one added atom of the guest. Many starts were proposed by a learned potential, and r²SCAN found every structure here, with a cutoff of 330 eV, coarse grids and a held total spin. Energies are single points at those structures, with a free spin and the program's search for lower electronic states, in r²SCAN, r²SCAN+rVV10 and PBEsol at 570 eV, and in HSE06 and DD-PBE0 at 510 eV. (The cutoffs are smooth, and the program's warnings quote their upper ends, 10% higher.) Another method may prefer another site, spin or path than r²SCAN's. DD-PBE0 is PBE0 with 1/ε∞ of exact exchange, here 0.23. A full shell with a wide gap was tested for a magnetic state only in r²SCAN. There is no spin–orbit coupling, and no thermal or zero-point term. A cell's highest filled and lowest empty Kohn–Sham levels are given where they lie at the guest, shifted for its images, which can put them outside the gap.", "cells": "The film is modelled by 6 periodic cells, with no surface, which were chosen from 11 for a low energy and a wide gap. First the learned potential PET-MAD-S 1.6 quenched them from the melt at a median rate of about 300 K/ps, with springs to keep hot anions from pairing. r²SCAN, in an earlier build of our DFT code, then aged each by keeping whichever of over 100 local disturbances lowered it, and r²SCAN+rVV10 relaxed it to zero stress. This record uses 1 of them. Cell 1 is left out, as its film partly crystallised during the searches.", "check_against_measurements": "This film and charge haven't been checked. In the method's main check, which it missed, singly charged ions' barriers in SiO₂ and As₂Se₃ were about a quarter too low. Six looser comparisons were from 56% too low to 31% too high, and four disputed or doubtful measurements were missed by factors of 2 to 9.", "known_errors": "Cells' barriers scatter by a median 21% of their mean. A missed chain leaves a barrier too high, and a missed site too low. Searched twice as hard from another seed, 11 barriers under 2.8 eV moved by a mean of 7% (37% at worst). Higher ones are usually too high: 11 moved by a mean of 12% (39% at worst), mostly downwards. The RPA, at r²SCAN's structures, differed from 113 full shells' barriers by a mean of 4%, and VASP's r²SCAN from 14 barriers by 1%. In cells four times as large, 9 barriers at charge +1 moved by a mean of 1.4%, and 3 other saddles weren't found again. Real films have rarer and deeper traps, and other defects, than a few small cells do.", "film_alone": {"atoms_in_a_cell": {"O": 63, "Sc": 42}, "density_g_per_cm3": 3.86, "r²SCAN_permittivity_at_Γ_as_a_median_of_three_cells": {"static": 20.17, "optical": 4.29}, "gap_at_Γ_eV": {"r²SCAN": 4.41, "r²SCAN+rVV10": 4.39, "PBEsol": 3.89, "HSE06": 5.64, "DD-PBE0": 6.2}}, "definitions": "A cell's barrier is the highest top on the lowest chain of hops found that takes the guest from its lowest site to a site at least 10 Å away, and counts from the lowest site. The search, in r²SCAN, pulled the guest from the low sites in many directions, ran elastic bands between some of them, converged the saddles that mattered, and relaxed to both sides of each. The other methods were run only at the first site and r²SCAN's one or two highest tops, so they can miss their own highest. It's that atom's own barrier, with no field and no other defect. The charge is the whole cell's, and the barrier has no correction for its images. The film's strain energy is that of its atoms as they stand, with the guest taken away, over the untouched film. Its lasting change compares the last site with the first, each emptied and relaxed. Two of the film's atoms count as bonded up to 0.33 Å over their covalent radii's sum, unless both are Si, Ge, B or P and they share two or more N, O or C neighbours. A bond is listed as broken or made only if their distance also changes by over 0.5 Å, and a metal's contacts with metals, Si or Ge aren't listed.", "this_charge's_mean_energy_over_the_stablest_at_mid-gap_eV": {"r²SCAN": 0.0, "HSE06": 0.0}, "mean_barrier_eV": {"r²SCAN": 3.92, "r²SCAN+rVV10": 3.97, "PBEsol": 3.43, "HSE06": 3.81, "DD-PBE0": 3.83}, "methods_spread_percent_of_r²SCAN's": 14, "rates": {"about": "log₁₀ of the rate a second of such a move, from each method's mean barrier, with an assumed prefactor of 10¹³ a second, no field, and the film and the charge unchanged. An error of 0.2 eV is 1.5 powers of ten at 400 °C.", "100 °C": {"r²SCAN": -39.9, "r²SCAN+rVV10": -40.6, "PBEsol": -33.3, "HSE06": -38.5, "DD-PBE0": -38.7, "r²SCAN's_slowest_and_fastest_cells": [-40.0, -40.0]}, "400 °C": {"r²SCAN": -16.3, "r²SCAN+rVV10": -16.7, "PBEsol": -12.7, "HSE06": -15.5, "DD-PBE0": -15.7, "r²SCAN's_slowest_and_fastest_cells": [-16.4, -16.4]}}, "by_cell": {"cell 2": {"search": "6 paths that a learned potential proposed, 349 pulls and 14 bands met 244 sites and 52 converged saddles, in 18,332 force calls, of which the last 4,734 gained little or nothing.", "barrier_eV": {"r²SCAN": 3.92, "r²SCAN+rVV10": 3.97, "PBEsol": 3.43, "HSE06": 3.81, "DD-PBE0": 3.83}, "r²SCAN": {"lowest_site": {"film's_bonds_changed": {"broken": {"Sc–O": 23}, "made": {"Sc–O": 28}}, "neighbours_Å": "O 1.79, O 1.90, O 1.97, O 2.03, O 2.05, O 2.41", "guest's_Bader_charge_e": 2.32, "cell's_moment_μB": 0, "lowest_empty_level": {"over_the_film's_valence_edge_eV": 3.29, "share_on_the_guest": 0.58}, "film's_strain_energy_eV": 9.56, "atoms_within_3.6_Å_of_the_guest_xyz": "O -1.43 -0.95 -0.51; O -1.03 1.00 1.25; O 1.45 -0.84 -1.05; O 0.65 -1.01 1.64; O -0.35 1.50 -1.36; O 1.95 1.29 0.59; Sc -1.60 2.55 0.06; Sc -2.87 -0.13 1.07; Sc 1.91 -2.39 0.41; Sc 2.72 0.86 -1.36; Sc 1.23 0.43 3.07; O -2.22 -1.81 2.08"}, "highest_top": {"distance_from_the_lowest_site_Å": 6.6, "film's_bonds_changed_since_then": {"broken": {"Sc–O": 27}, "made": {"Sc–O": 24}}, "neighbours_Å": "O 1.80, O 1.85, O 1.90, O 2.04, O 2.21, O 2.36", "guest's_Bader_charge_e": 2.27, "cell's_moment_μB": 0, "lowest_empty_level": {"over_the_film's_valence_edge_eV": 2.43, "share_on_the_guest": 0.66}, "film's_strain_energy_eV": 9.84, "atoms_within_3.6_Å_of_the_guest_xyz": "O -0.38 -1.49 0.95; O 1.54 -0.57 -0.85; O -1.55 1.09 0.17; O 1.25 0.38 1.57; O 0.75 1.77 -1.09; O -1.10 -0.81 -1.92; Sc 2.37 -1.26 0.89; Sc -0.04 0.89 -2.81; Sc -0.52 2.98 -0.01; Sc -2.44 -0.95 1.55; Sc 2.80 1.46 -0.54; Sc 0.31 -0.94 3.05; O -1.42 -0.02 3.03"}, "hops": [{"top_eV": 2.81, "top_is": "the highest point of a pull or a band, as no saddle converged", "neighbours_at_the_top_Å": "O 1.81, O 1.83, O 1.83, O 2.05, O 2.07", "next_site_eV": 1.41, "neighbours_there_Å": "O 1.80, O 1.82, O 1.89, O 2.01, O 2.13", "guest_moves_Å": 1.9, "film's_largest_move_Å": 2.6, "lesser_sites_passed": 4}, {"top_eV": 3.0, "neighbours_at_the_top_Å": "O 1.71, O 1.82, O 1.88, O 1.94", "next_site_eV": 1.67, "neighbours_there_Å": "O 1.81, O 1.85, O 1.93, O 1.96, O 1.98", "guest_moves_Å": 1.6, "film's_largest_move_Å": 1.8, "lesser_sites_passed": 8}, {"top_eV": 3.01, "neighbours_at_the_top_Å": "O 1.81, O 1.89, O 1.99, O 2.04, O 2.18, O 2.45, Sc 2.60", "next_site_eV": 2.07, "neighbours_there_Å": "O 1.80, O 1.84, O 1.88, O 2.07, O 2.09, O 2.58", "guest_moves_Å": 0.5, "film's_largest_move_Å": 1.6}, {"top_eV": 3.34, "neighbours_at_the_top_Å": "O 1.79, O 1.86, O 1.88, O 2.22, O 2.27, O 2.46, O 2.47", "next_site_eV": 0.75, "neighbours_there_Å": "O 1.78, O 1.88, O 1.88, O 1.97, O 2.05", "guest_moves_Å": 3.3, "film's_largest_move_Å": 2.1, "lesser_sites_passed": 5}, {"top_eV": 3.92, "neighbours_at_the_top_Å": "O 1.80, O 1.85, O 1.90, O 2.04, O 2.21, O 2.36", "next_site_eV": 2.58, "neighbours_there_Å": "O 1.83, O 1.86, O 1.91, O 1.91, O 2.13", "guest_moves_Å": 4.3, "film's_largest_move_Å": 1.9, "lesser_sites_passed": 3}, {"top_eV": 3.66, "neighbours_at_the_top_Å": "O 1.79, O 1.87, O 1.87, O 1.95, O 2.63, O 2.83", "next_site_eV": 1.93, "neighbours_there_Å": "O 1.82, O 1.86, O 1.88, O 1.95, O 2.00", "guest_moves_Å": 4.1, "film's_largest_move_Å": 2.1, "lesser_sites_passed": 4}], "film's_bonds_changed_at_the_end": {"broken": {"Sc–O": 22}, "made": {"Sc–O": 21}}, "lasting_change_in_the_film_eV": -0.22}}}, "run_times": ["further relaxations at one charge, in r²SCAN at the searches' cutoff, in our DFT code (106 atoms): 71 s on one H100.", "a stretch of the search for hops, in r²SCAN at the searches' cutoff, in our DFT code, 2 runs (106 atoms): 366 to 1,330 s each on one H100.", "searches for saddles and their ends with a learned potential, and not DFT, 2 runs (106 atoms): 799 to 838 s each on one shared H100.", "saddles from proposed paths, in r²SCAN at the searches' cutoff, in our DFT code (106 atoms): 139 s on one H100.", "bands that could complete a lower chain, in r²SCAN at the searches' cutoff, in our DFT code (106 atoms): 50 s on one H100.", "single points in r²SCAN, with the search for lower states, in our DFT code, 4 runs (105 to 106 atoms): 322 to 556 s each on 8 vCPUs (AMD EPYC 9755).", "single points in r²SCAN, then r²SCAN+rVV10, then PBEsol, with the search for lower states, in our DFT code, 2 runs (106 atoms): 166 to 180 s each on 8 vCPUs (AMD EPYC 9755).", "single points in HSE06, then DD-PBE0, with the search for lower states, in our DFT code, 2 runs (106 atoms): 18 to 20 s each on one H100.", "relaxations of the film with the guest taken out, in r²SCAN at the searches' cutoff, in our DFT code (105 atoms): 575 s on 4 vCPUs (AMD EPYC 9755)."]}